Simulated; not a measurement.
{"formula": "Ca3Ge2As4", "space_group": "P2_1/c", "property": "point defect", "of": {"defect": "S on As's site", "site": ["As", "4e", 0.0027, 0.5595, 0.7453]}, "method": {"name": "HSE06 supercell at one k-point, with the atoms held where r²SCAN left them after a search in PBEsol, and corrected for its size", "program": "VASP 6.6.1, with our DFT code for the band gap and the permittivities, and pydefect 0.10.1 for the correction"}, "notes": ["Only the nearest neighbours are listed, so longer bonds may be left out."], "values": {"host_band_gap_eV": 1.22, "stable_charges": [1, -1], "transition_levels": [{"charges": "+1/-1", "above_valence_band_eV": 1.04, "below_conduction_band_eV": 0.18}]}, "structure": {"cell": {"a": 7.311, "b": 17.932, "c": 7.271, "beta": 111.66}, "sites": [["Ca", "4e", 0.2176, 0.1833, 0.0127], ["Ca", "4e", 0.2556, 0.0583, 0.5115], ["Ca", "4e", 0.2627, 0.5616, 0.5022], ["Ge", "4e", 0.2096, 0.6271, 0.0311], ["Ge", "4e", 0.3185, 0.7409, 0.9205], ["As", "4e", 0.0027, 0.5595, 0.7453], ["As", "4e", 0.03, 0.6862, 0.2238], ["As", "4e", 0.4857, 0.1954, 0.7684], ["As", "4e", 0.4946, 0.0659, 0.2526]], "relaxed_in": "r²SCAN", "starting_structure": "a measured one from the Crystallography Open Database"}, "ground_state": {"method": "r²SCAN", "program": "our DFT code", "energy_above_hull_meV_per_atom": 0, "magnetic_order": "none"}, "notes_on_the_results": {"notes": ["Charges from +1 to −1 were calculated, in a supercell of 108 atoms whose images lie 12.1 Å apart. There, at one mean-value k-point, away from Γ, VASP relaxed twelve defect structures with PBEsol, and then, with r²SCAN, the best at each charge that the defect held. A relaxation stops, often at its first step in the second functional, once it is predicted to gain under 4 meV more in the first or 8 meV in the second, and that gain is counted. One that runs out of steps may have up to 50 meV left. The size correction (after Kumagai and Oba) uses a static permittivity of 16.3 to 17.7 by axis. Of three sites it is on the one that is lowest at a charge of +1, by 0.53 and 0.63 eV in PBEsol. Its other charges were started only there, and on another site its levels may differ. Of the four sites that As has, only three were calculated.", "VASP then ran HSE06 on four of the defect's structures and on the perfect cell, with the atoms held. Those are the states that were stable in r²SCAN or might become so, and the hybrid hasn't tested any other charge. The valence-band top is the perfect cell's highest level, moved by r²SCAN's step from its k-point to the true top, and the gap of 1.2 eV is HSE06's by our DFT code.", "As the Fermi level rises through the gap, the defect's charge goes from +1 to −1. (+1/−1) lies 1.04 eV above the valence-band top and 0.18 eV below the conduction-band bottom. It takes more than one electron at once (negative U), and there the charge 0 lies 0.15 eV higher by a hydrogen-like estimate.", "Counting from the valence-band top, the study from r²SCAN's energies, in the same gap, has (+1/−1) at 0.95 eV.", "At a charge of +1, it has 1 Ge at 2.37 Å, where As had 1 Ge at 2.40 Å. At a charge of −1, it has 5 Ca at 2.70 to 3.17 Å and 1 Ge at 2.99 Å, where As had 1 Ge at 2.40 Å and 3 Ca at 2.97 to 3.03 Å, and lies 0.6 Å off the site.", "The remaining notes are on the crystal's structure and ground state.", "At its size, the gap in r²SCAN is typically 20 to 40% too narrow, by our tests, and can be under half the real one."], "on_the_method": {"known_error": "Twenty donors' levels were 0.13 eV from measured ones on average, but the eight deeper than 0.1 eV were 0.3 off and the worst 1.2."}}, "run_times": {"this_property": ["Our DFT code, r²SCAN single point (36 atoms, 12 k-points): 30 s on 4 vCPUs (AMD EPYC).", "Our DFT code, HSE06 single point with band energies (36 atoms, 10 k-points, bands at 2 k-points): 5.3 min on 32 vCPUs (Intel Xeon).", "Our DFT code, r²SCAN single point with band energies (36 atoms, 24 k-points, bands at 4 k-points): 18 s on 16 vCPUs (AMD EPYC).", "Our DFT code, r²SCAN DFPT Γ-point phonons, permittivity and Born charges with their ground state (36 atoms, 24 k-points, 50-point k-mesh for the density and further k-points of its own for the field's response): 17 min on 16 vCPUs (Intel Xeon).", "pydefect, finite-size charge corrections, 29 runs: 2 to 6 s each on 4 vCPUs, summing to 1.7 min.", "Its runs, timed or not, include those on the perfect crystal, and the semilocal search for the defect's structures."]}}